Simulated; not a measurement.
{"formula": "La6RhAu2", "space_group": "P2_1/c", "property": "orbital make-up of the electronic states", "method": {"name": "r²SCAN, with Löwdin's projections of the states", "program": "our DFT code", "known_error": "In our tests on 61 crystals, our DFT code and VASP agreed within 0.05 eV on a centre and 1 point on a share nine times in ten, but another choice of orbitals often changes a share by 10 to 60% of itself, and typically moves a centre by 0.1 eV, or by 0.3 for an early metal's d and 0.7 for a metal's p."}, "notes": ["Our DFT code projects the states on free atoms' orbitals, made orthogonal by Löwdin's method, and our own script averages over energy, so counts and shares are approximate.", "A shell's centre is the mean energy of the middle 80% of its filled states, over all its element's atoms, and its marks are the means around their 10% and 90% points. Its count includes its share of the bonds, so a formally empty shell has one too.", "Energies are from the Fermi level, and states are counted down to −12 eV, or −17 for La 5d. A shell may have gaps between its marks, so its centre is a mean and needn't be a level. Weight in a distant band can pull a mark far out, and the centre too.", "Densities of states are of both spins, and are converged to about 5%, except beside narrow peaks and in dips. Those at the Fermi level are averaged over about 0.1 eV, so beside a steep edge they take in its tail.", "The rest of the states lies in shells that aren't named, such as most elements' outer s, or in no orbital, as between the atoms. Most metals' empty p shells aren't projected on, so their neighbours' counts and shares take in part of that weight.", "The d shell of La is wide enough to take in part of the neighbours' states, so its weight in the filled states and at the Fermi level can be too high.", "The f shell of La is empty in the free atom, so its count is mixed in from other states, and its weight in the filled states and at the Fermi level depends much on the projection.", "These states are calculated without spin–orbit coupling, which would split Au 5d."], "caution": "The crystal's structure or ground state is in some doubt; see the notes after the results.", "structure": {"cell": {"a": 7.121, "b": 7.597, "c": 12.455, "beta": 120.36}, "sites": [["La", "4e", 0.1098, 0.0337, 0.2546], ["La", "4e", 0.2453, 0.6806, 0.0693], ["La", "4e", 0.3744, 0.1937, 0.0629], ["Rh", "2a", 0, 0, 0], ["Au", "4e", 0.3253, 0.1044, 0.7729]], "relaxed_in": "r²SCAN", "starting_structure": "a calculated one from the Alexandria database"}, "values": {"filled_shells": {"La 5d": {"electrons_per_atom": 2.2, "centre_eV": -1.52, "lower_mark_eV": -4.5, "upper_mark_eV": -0.2}, "La 4f": {"electrons_per_atom": 0.1, "centre_eV": -1.75, "lower_mark_eV": -4.7, "upper_mark_eV": -0.1}, "Rh 4d": {"electrons_per_atom": 8.3, "centre_eV": -3.11, "lower_mark_eV": -3.3, "upper_mark_eV": -2.8}, "Au 5d": {"electrons_per_atom": 9.5, "centre_eV": -5.09, "lower_mark_eV": -5.2, "upper_mark_eV": -4.9}}, "states_at_the_fermi_level_per_eV_per_atom": 0.98, "mean_states_per_eV_per_atom_in_ranges_from_the_fermi_level": {"−1.5 to 0 eV": 0.84, "−0.3 to 0 eV": 1.02, "0 to 0.3 eV": 1.04, "0 to 1.5 eV": 1.51}, "shares_at_the_fermi_level_percent": {"La 5d": 72, "La 4f": 8, "Rh 4d": 2, "Au 5d": 1, "the rest": 16}, "states_at_the_fermi_level_per_eV_per_atom_of_its_element": {"La 5d": 1.06, "La 4f": 0.12, "Rh 4d": 0.2, "Au 5d": 0.058}}, "ground_state": {"method": "r²SCAN", "program": "our DFT code", "energy_above_hull_meV_per_atom": 40, "magnetic_order": "ferromagnetic", "kind_of_order_is_decided_in_this_method": false}, "notes_on_the_results": {"notes": ["Within 1.5 eV of the Fermi level the density of states, per eV and atom and averaged over about 0.1 eV, is highest (1.93) at the upper end of that range. Within 1.5 eV of the Fermi level it is lowest (0.64) at −1.25 eV.", "The remaining notes are on the crystal's structure and ground state.", "The magnetic order is undecided, since the lowest states are too close to rank with confidence. DFT often gives a metal weak moments that the real one lacks, so this one's may not be real."]}, "run_times": {"this_property": ["Our DFT code, r²SCAN single point with density of states, 2 runs (18 atoms, 100 k-points, 540-point k-mesh for the density of states, spin-polarised): 16 to 28 min each on 16 vCPUs (Intel Xeon)."]}}